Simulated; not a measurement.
{"material": "amorphous Mg₀.₇B₀.₃O₁.₁₅ on monolayer WS₂", "family": "amorphous insulators on monolayer channels", "design": {"channel": "WS2", "host": "Mg", "guest": "B", "share": 0.3, "nitrogen": 0}, "what": "one periodic stack of amorphous Mg₀.₇B₀.₃O₁.₁₅ and monolayer WS₂, with two interfaces", "formula": "Mg47W12B20H8O81S24", "method": "A stack is periodic, with one perfect trigonal prismatic sheet of 12 formula units between the two faces of a film of the insulator. The film was melted and quenched alone by the learned potential PET-MAD, with every mass set to 25 u, and four hydrogens on each face, which extra anions balance (two H₂O in an oxide). Restraints kept it within 21 Å, the anions apart, and each hydrogen on an anion near its face. That potential, with D3's dispersion, laid the sheet on the film and set the stack's height. Then r²SCAN+rVV10 relaxed its atoms for up to about eight steps at Γ, and r²SCAN at one other k-point lined up the sheet and the film's middle by the potentials at their atoms. The insulator's edges are medians over 6 cells of the glass alone, which PET-MAD quenched and r²SCAN relaxed. They are from PBE0 with 1/ε∞ of exact exchange, in one snapshot of PET-MAD's zero-point and 300 K vibrations. The sheet is cut from the 2H crystal, as r²SCAN+rVV10 relaxes that. Its edges are the free sheet's in HSE06, each moved as spin–orbit coupling moves r²SCAN's. The code is our DFT code, but for the crystal, the spin–orbit shifts and the glass's ε∞, which are VASP's.", "check_against_measurements": {"summary": "This method failed its check, against 20 barriers for holes by photoemission on MoS₂ and WS₂ of one or more layers. A change of insulator was 1.31 eV off (root mean square), where 0.5 was allowed and predicting no change gives 1.28. The values were 1.0 eV off, and the worst, one each of TiO₂ and ZnO, 2.5 eV. Three changes of channel on silica were 0.95 eV off, against 0.57. Six conduction edges by internal photoemission were from 0.4 eV too low to 1.4 eV too high. These figures are from before hydrogen was tethered to the anions in the melt. The channel's gap, which the barrier for electrons subtracts, is unchecked, as are the density, the permittivity and the bonds.", "properties": {}}, "caveats": ["The barriers rest on the dipoles of the film's faces, which the potential and the assumed amount of hydrogen set, and the standard errors leave that out. The potential feels no long-range field, and nothing keeps a film unpolarised. So a stack's barriers are for the film's middle, between faces whose own can differ by 2 eV. An insulator that is grown on a sheet may meet it quite differently, and its screening of the sheet's gap isn't included.", "A stack has a gap if r²SCAN gives it over 0.3 eV at its one k-point. The others are averaged in, and the mean is unsound if they are the majority.", "By our own rule, a cell is partly crystallised if its cations' strongest Bragg peak is over half a perfect crystal's. Glassy ones have 0.15 to 0.4 of it, and some lie between.", "The hybrid's gaps of these glasses can miss those of real films by about 2 eV either way. Silica's is 9.9 eV against a measured 8.9 (Afanas'ev and Stesmans, 2000).", "The quick quench leaves defects in some films, such as molecules of water, or silicon with under four anions."], "this_stack": {"electron_barrier_ev": 3.312, "hole_barrier_ev": 1.643, "r2scan_gap_at_one_k_point_ev": 1.794}, "mean_of_all_stacks": {"electron_barrier_ev": 3.022, "hole_barrier_ev": 1.932, "percent_with_a_gap": 100.0}, "partly_crystallised": false, "strongest_bragg_peak_of_the_cations": 0.179, "closest_pair_across_without_hydrogen": {"atoms": "S–O", "angstrom": 2.96}, "hydrogens_on_no_anion": 0, "quench_ps": 14.7, "structure_from_learned_potential": {"lattice_angstrom": [[10.97, 0.0, 0.0], [-5.485, 9.5, 0.0], [0.0, 0.0, 25.581]], "sites_fractional": [["W", 0.1677, 0.6578, 0.0567], ["S", 0.8349, 0.3241, 0.9955], ["S", 0.8335, 0.3234, 0.1179], ["W", 0.3335, 0.9892, 0.0561], ["S", 0.0015, 0.6574, 0.9955], ["S", 0.0016, 0.6579, 0.1181], ["W", 0.1678, 0.1565, 0.0565], ["S", 0.8339, 0.8237, 0.9959], ["S", 0.8349, 0.8244, 0.1182], ["W", 0.3345, 0.4895, 0.057], ["S", 0.0009, 0.157, 0.996], ["S", 0.0023, 0.1576, 0.1184], ["W", 0.5011, 0.8232, 0.0571], ["S", 0.1682, 0.4905, 0.996], ["S", 0.1682, 0.4912, 0.1173], ["W", 0.5012, 0.3241, 0.0559], ["S", 0.167, 0.99, 0.9952], ["S", 0.168, 0.9904, 0.1172], ["W", 0.6681, 0.6572, 0.0573], ["S", 0.3337, 0.3235, 0.9952], ["S", 0.3348, 0.3222, 0.117], ["W", 0.8343, 0.9903, 0.057], ["S", 0.5009, 0.6555, 0.9968], ["S", 0.5005, 0.6568, 0.1183], ["W", 0.668, 0.1568, 0.0563], ["S", 0.3352, 0.8227, 0.9954], ["S", 0.335, 0.8244, 0.1178], ["W", 0.835, 0.491, 0.0568], ["S", 0.5013, 0.1564, 0.9951], ["S", 0.5002, 0.1574, 0.1161], ["W", 0.001, 0.8234, 0.0567], ["S", 0.6689, 0.4918, 0.9955], ["S", 0.6669, 0.4896, 0.1179], ["W", 0.0008, 0.3236, 0.057], ["S", 0.6674, 0.9893, 0.9957], ["S", 0.6674, 0.9908, 0.1178], ["O", 0.8789, 0.2302, 0.7886], ["O", 0.6981, 0.1904, 0.417], ["Mg", 0.066, 0.7566, 0.6793], ["B", 0.7386, 0.9957, 0.3134], ["Mg", 0.3226, 0.9465, 0.6238], ["O", 0.3104, 0.4452, 0.2139], ["B", 0.6366, 0.5883, 0.3051], ["B", 0.5372, 0.5269, 0.5921], ["B", 0.977, 0.1866, 0.7787], ["Mg", 0.2973, 0.7058, 0.3949], ["Mg", 0.0401, 0.9921, 0.7073], ["O", 0.3432, 0.181, 0.5454], ["O", 0.4984, 0.8257, 0.4169], ["B", 0.4547, 0.1581, 0.5512], ["O", 0.8219, 0.0685, 0.272], ["O", 0.0898, 0.9469, 0.4975], ["O", 0.1985, 0.7596, 0.7312], ["O", 0.781, 0.9407, 0.3539], ["O", 0.7941, 0.8276, 0.4519], ["Mg", 0.055, 0.9367, 0.5758], ["Mg", 0.5697, 0.6208, 0.8498], ["Mg", 0.042, 0.3808, 0.3101], ["O", 0.7513, 0.7397, 0.812], ["Mg", 0.4138, 0.9443, 0.2787], ["O", 0.0198, 0.444, 0.7044], ["O", 0.3811, 0.0314, 0.4387], ["O", 0.3922, 0.6961, 0.5577], ["Mg", 0.1146, 0.3523, 0.4533], ["Mg", 0.4806, 0.4165, 0.3905], ["B", 0.8037, 0.3017, 0.3884], ["O", 0.2316, 0.9178, 0.2386], ["O", 0.2788, 0.4527, 0.8783], ["Mg", 0.6741, 0.1614, 0.6211], ["O", 0.1253, 0.5562, 0.3539], ["O", 0.019, 0.7279, 0.8287], ["O", 0.8163, 0.9212, 0.6744], ["O", 0.1564, 0.7552, 0.4246], ["Mg", 0.0141, 0.1067, 0.2573], ["O", 0.2761, 0.5716, 0.4492], ["O", 0.2772, 0.841, 0.5513], ["O", 0.2126, 0.0502, 0.7514], ["O", 0.6016, 0.5182, 0.547], ["B", 0.4335, 0.6395, 0.75], ["O", 0.8922, 0.2661, 0.3622], ["O", 0.4196, 0.0679, 0.3368], ["O", 0.4889, 0.1224, 0.5962], ["O", 0.1384, 0.375, 0.6236], ["Mg", 0.7048, 0.1776, 0.2707], ["O", 0.6447, 0.2095, 0.6941], ["O", 0.4232, 0.5812, 0.7981], ["Mg", 0.9625, 0.8143, 0.3099], ["Mg", 0.9039, 0.4015, 0.8208], ["O", 0.7755, 0.6424, 0.2973], ["Mg", 0.8172, 0.4851, 0.3104], ["B", 0.7464, 0.9004, 0.4852], ["O", 0.288, 0.3956, 0.4001], ["O", 0.8222, 0.4353, 0.3845], ["Mg", 0.3188, 0.6467, 0.858], ["O", 0.955, 0.607, 0.6212], ["Mg", 0.8631, 0.6482, 0.7804], ["O", 0.6565, 0.9675, 0.6257], ["O", 0.0226, 0.9334, 0.2481], ["Mg", 0.2176, 0.8747, 0.4862], ["Mg", 0.1606, 0.3633, 0.7007], ["Mg", 0.5631, 0.316, 0.7849], ["Mg", 0.3071, 0.3714, 0.8126], ["O", 0.3999, 0.4275, 0.5982], ["O", 0.3843, 0.299, 0.757], ["O", 0.8276, 0.2672, 0.5656], ["O", 0.086, 0.9629, 0.3634], ["B", 0.267, 0.7155, 0.5727], ["O", 0.1328, 0.2644, 0.3025], ["Mg", 0.0899, 0.5298, 0.6355], ["O", 0.5459, 0.0601, 0.2255], ["Mg", 0.0076, 0.5504, 0.4198], ["B", 0.7743, 0.0117, 0.6559], ["B", 0.48, 0.2107, 0.3258], ["Mg", 0.7545, 0.869, 0.7519], ["Mg", 0.7539, 0.2028, 0.4935], ["Mg", 0.7596, 0.6849, 0.5173], ["B", 0.125, 0.7028, 0.8332], ["B", 0.2733, 0.1854, 0.7336], ["O", 0.5403, 0.5063, 0.2657], ["O", 0.9046, 0.76, 0.7153], ["O", 0.0571, 0.1142, 0.5757], ["O", 0.4874, 0.5618, 0.4504], ["O", 0.9567, 0.3838, 0.467], ["Mg", 0.3758, 0.7824, 0.6958], ["Mg", 0.2965, 0.9364, 0.7741], ["O", 0.2056, 0.2056, 0.6898], ["O", 0.313, 0.5757, 0.7192], ["O", 0.1447, 0.5766, 0.5586], ["B", 0.1652, 0.0017, 0.2386], ["Mg", 0.1475, 0.5746, 0.7535], ["O", 0.2672, 0.7967, 0.8376], ["O", 0.8743, 0.3708, 0.2659], ["Mg", 0.9536, 0.4608, 0.5351], ["Mg", 0.4317, 0.3786, 0.5101], ["O", 0.9324, 0.0488, 0.7657], ["B", 0.9125, 0.6503, 0.5784], ["Mg", 0.5388, 0.0152, 0.389], ["O", 0.615, 0.2867, 0.3084], ["O", 0.024, 0.6723, 0.3068], ["Mg", 0.9645, 0.2174, 0.5973], ["Mg", 0.7907, 0.737, 0.6534], ["B", 0.4584, 0.164, 0.4597], ["Mg", 0.1493, 0.1483, 0.5066], ["O", 0.2388, 0.3528, 0.5082], ["B", 0.1381, 0.6704, 0.3254], ["O", 0.4369, 0.9819, 0.6917], ["O", 0.5161, 0.7438, 0.8837], ["B", 0.3496, 0.5068, 0.4337], ["O", 0.118, 0.2918, 0.7769], ["O", 0.1406, 0.9357, 0.6419], ["Mg", 0.8628, 0.1049, 0.4056], ["Mg", 0.4604, 0.7239, 0.4859], ["O", 0.2737, 0.79, 0.3264], ["O", 0.8778, 0.7577, 0.5839], ["O", 0.5804, 0.5974, 0.3511], ["Mg", 0.3255, 0.3226, 0.268], ["O", 0.2666, 0.7299, 0.631], ["Mg", 0.9983, 0.9423, 0.4319], ["O", 0.4993, 0.1125, 0.7704], ["Mg", 0.6374, 0.7686, 0.3928], ["O", 0.5379, 0.1728, 0.506], ["O", 0.7727, 0.4391, 0.7845], ["B", 0.5287, 0.1022, 0.7188], ["O", 0.8539, 0.1548, 0.6643], ["O", 0.8919, 0.5988, 0.5284], ["O", 0.0518, 0.1483, 0.4312], ["O", 0.4594, 0.2826, 0.4452], ["O", 0.611, 0.9933, 0.3183], ["O", 0.6022, 0.6416, 0.6248], ["O", 0.7753, 0.0327, 0.476], ["O", 0.5425, 0.7666, 0.7341], ["Mg", 0.2388, 0.2395, 0.6141], ["O", 0.2381, 0.1407, 0.2327], ["O", 0.3938, 0.27, 0.3342], ["Mg", 0.1802, 0.1928, 0.3666], ["O", 0.6601, 0.8122, 0.5233], ["O", 0.1478, 0.5272, 0.2461], ["O", 0.518, 0.4165, 0.8476], ["Mg", 0.2635, 0.4832, 0.5655], ["O", 0.0988, 0.5586, 0.8287], ["Mg", 0.5723, 0.788, 0.5929], ["Mg", 0.8351, 0.2872, 0.7197], ["B", 0.2301, 0.4905, 0.2271], ["Mg", 0.2409, 0.9294, 0.3756], ["H", 0.5855, 0.5176, 0.2323], ["H", 0.9248, 0.4191, 0.2348], ["H", 0.1599, 0.8195, 0.2424], ["H", 0.5121, 0.0941, 0.1976], ["H", 0.5089, 0.3768, 0.8818], ["H", 0.233, 0.4061, 0.9099], ["H", 0.5574, 0.8151, 0.91], ["H", 0.8268, 0.8044, 0.8346]]}, "structure_after_r2scan": {"lattice_angstrom": [[10.97, 0.0, 0.0], [-5.485, 9.5, 0.0], [0.0, 0.0, 25.581]], "sites_fractional": [["W", 0.1414, 0.6185, 0.051], ["S", 0.8082, 0.2849, 0.9897], ["S", 0.8072, 0.2842, 0.1127], ["W", 0.3075, 0.9507, 0.0504], ["S", 0.9747, 0.6179, 0.9895], ["S", 0.975, 0.6184, 0.1126], ["W", 0.1416, 0.1177, 0.0508], ["S", 0.8078, 0.7847, 0.9896], ["S", 0.8085, 0.7848, 0.1126], ["W", 0.3083, 0.4508, 0.0511], ["S", 0.9745, 0.118, 0.9898], ["S", 0.9753, 0.1178, 0.1127], ["W", 0.4749, 0.7844, 0.051], ["S", 0.1403, 0.4508, 0.9902], ["S", 0.1412, 0.4514, 0.112], ["W", 0.4743, 0.2847, 0.0504], ["S", 0.1409, 0.9509, 0.9892], ["S", 0.1417, 0.9512, 0.1121], ["W", 0.6416, 0.6184, 0.0512], ["S", 0.3076, 0.2843, 0.9892], ["S", 0.3082, 0.2838, 0.1119], ["W", 0.8081, 0.9512, 0.0512], ["S", 0.475, 0.6173, 0.9901], ["S", 0.4748, 0.6181, 0.1124], ["W", 0.6412, 0.1181, 0.0509], ["S", 0.3083, 0.7836, 0.9893], ["S", 0.3084, 0.7851, 0.1123], ["W", 0.8085, 0.4515, 0.0511], ["S", 0.4747, 0.1177, 0.9891], ["S", 0.4732, 0.118, 0.1113], ["W", 0.9747, 0.7846, 0.0509], ["S", 0.6423, 0.4523, 0.9897], ["S", 0.6407, 0.4507, 0.1123], ["W", 0.9739, 0.284, 0.0513], ["S", 0.6418, 0.9515, 0.9899], ["S", 0.6412, 0.9514, 0.1125], ["O", 0.8713, 0.2667, 0.7973], ["O", 0.7138, 0.1997, 0.4162], ["Mg", 0.1007, 0.8014, 0.6757], ["B", 0.7424, 0.9993, 0.3171], ["Mg", 0.3533, 0.9577, 0.6137], ["O", 0.3138, 0.4354, 0.2084], ["B", 0.6501, 0.6051, 0.3052], ["B", 0.5292, 0.5138, 0.6042], ["B", 0.9555, 0.2086, 0.7864], ["Mg", 0.3108, 0.7153, 0.3965], ["Mg", 0.0051, 0.9992, 0.7259], ["O", 0.3653, 0.1926, 0.5416], ["O", 0.5066, 0.8402, 0.4212], ["B", 0.4795, 0.175, 0.5475], ["O", 0.8266, 0.0674, 0.2749], ["O", 0.1062, 0.9572, 0.4979], ["O", 0.2073, 0.7766, 0.7342], ["O", 0.7846, 0.95, 0.3594], ["O", 0.8028, 0.8378, 0.458], ["Mg", 0.0528, 0.9428, 0.5728], ["Mg", 0.5648, 0.621, 0.8484], ["Mg", 0.0578, 0.3915, 0.3103], ["O", 0.7455, 0.7493, 0.8077], ["Mg", 0.4265, 0.9536, 0.2791], ["O", 0.0089, 0.4579, 0.7057], ["O", 0.3933, 0.0441, 0.4379], ["O", 0.3957, 0.6766, 0.5698], ["Mg", 0.1336, 0.37, 0.4568], ["Mg", 0.4955, 0.4332, 0.3897], ["B", 0.8183, 0.3113, 0.3875], ["O", 0.2443, 0.9163, 0.2358], ["O", 0.3032, 0.4689, 0.8794], ["Mg", 0.6926, 0.1702, 0.6226], ["O", 0.1412, 0.5664, 0.354], ["O", 0.9862, 0.6761, 0.834], ["O", 0.8062, 0.92, 0.6867], ["O", 0.1668, 0.7646, 0.4246], ["Mg", 0.0161, 0.1033, 0.2668], ["O", 0.2984, 0.5894, 0.4534], ["O", 0.3279, 0.8397, 0.5403], ["O", 0.1888, 0.0445, 0.7611], ["O", 0.5879, 0.5222, 0.5549], ["B", 0.422, 0.6463, 0.7497], ["O", 0.907, 0.2753, 0.3614], ["O", 0.429, 0.0802, 0.3356], ["O", 0.5151, 0.1377, 0.5919], ["O", 0.1277, 0.389, 0.6267], ["Mg", 0.7162, 0.1841, 0.2718], ["O", 0.6476, 0.2184, 0.6934], ["O", 0.4186, 0.5856, 0.7967], ["Mg", 0.9762, 0.8198, 0.31], ["Mg", 0.9065, 0.4508, 0.8251], ["O", 0.7875, 0.6513, 0.2954], ["Mg", 0.8268, 0.4915, 0.3086], ["B", 0.7513, 0.9107, 0.4895], ["O", 0.3035, 0.4137, 0.4021], ["O", 0.8358, 0.4446, 0.3828], ["Mg", 0.3237, 0.6586, 0.8574], ["O", 0.9619, 0.6326, 0.6235], ["Mg", 0.8613, 0.6606, 0.7758], ["O", 0.6645, 0.9665, 0.6272], ["O", 0.0462, 0.948, 0.2498], ["Mg", 0.2344, 0.8858, 0.486], ["Mg", 0.1326, 0.354, 0.6998], ["Mg", 0.5536, 0.3216, 0.7843], ["Mg", 0.2861, 0.3809, 0.8099], ["O", 0.3978, 0.4054, 0.6149], ["O", 0.3634, 0.2924, 0.7633], ["O", 0.8399, 0.2787, 0.566], ["O", 0.0932, 0.9709, 0.364], ["B", 0.2787, 0.7109, 0.5735], ["O", 0.1479, 0.2723, 0.3026], ["Mg", 0.0831, 0.5411, 0.6356], ["O", 0.559, 0.0718, 0.2247], ["Mg", 0.0199, 0.5595, 0.4186], ["B", 0.7786, 0.0141, 0.6598], ["B", 0.4923, 0.2232, 0.3248], ["Mg", 0.7204, 0.8918, 0.7603], ["Mg", 0.764, 0.2133, 0.4944], ["Mg", 0.7433, 0.6836, 0.5198], ["B", 0.1196, 0.6973, 0.8368], ["B", 0.2505, 0.1781, 0.7406], ["O", 0.5477, 0.5288, 0.2663], ["O", 0.9349, 0.7856, 0.7154], ["O", 0.0725, 0.1264, 0.5767], ["O", 0.5096, 0.5706, 0.4508], ["O", 0.97, 0.3957, 0.4666], ["Mg", 0.3724, 0.7934, 0.6947], ["Mg", 0.2929, 0.946, 0.7791], ["O", 0.18, 0.1921, 0.6969], ["O", 0.3055, 0.5795, 0.7178], ["O", 0.1504, 0.5854, 0.5585], ["B", 0.1883, 0.0099, 0.2381], ["Mg", 0.146, 0.5849, 0.7518], ["O", 0.2494, 0.8115, 0.8442], ["O", 0.8882, 0.377, 0.2649], ["Mg", 0.9605, 0.4724, 0.5346], ["Mg", 0.447, 0.3912, 0.5069], ["O", 0.8996, 0.0645, 0.7786], ["B", 0.9083, 0.6619, 0.5806], ["Mg", 0.5495, 0.025, 0.3905], ["O", 0.6275, 0.2974, 0.3068], ["O", 0.0382, 0.6794, 0.3055], ["Mg", 0.9739, 0.2239, 0.5976], ["Mg", 0.7985, 0.7432, 0.6594], ["B", 0.475, 0.1781, 0.4574], ["Mg", 0.1688, 0.1616, 0.5084], ["O", 0.2574, 0.3655, 0.5106], ["B", 0.1529, 0.6806, 0.3256], ["O", 0.444, 0.9925, 0.6859], ["O", 0.5232, 0.7607, 0.8787], ["B", 0.371, 0.5241, 0.4371], ["O", 0.0989, 0.3001, 0.7785], ["O", 0.1854, 0.9723, 0.6284], ["Mg", 0.875, 0.1188, 0.409], ["Mg", 0.448, 0.7611, 0.4969], ["O", 0.287, 0.8013, 0.3273], ["O", 0.8727, 0.7705, 0.5854], ["O", 0.6003, 0.6161, 0.3522], ["Mg", 0.3373, 0.3258, 0.2669], ["O", 0.264, 0.7467, 0.6292], ["Mg", 0.0068, 0.9523, 0.4339], ["O", 0.4902, 0.1176, 0.7667], ["Mg", 0.6416, 0.7743, 0.4004], ["O", 0.5607, 0.1897, 0.502], ["O", 0.7648, 0.4502, 0.7761], ["B", 0.5275, 0.1091, 0.7153], ["O", 0.8644, 0.1561, 0.6645], ["O", 0.8812, 0.6008, 0.5322], ["O", 0.0667, 0.1615, 0.4334], ["O", 0.4758, 0.2962, 0.4426], ["O", 0.6157, 0.999, 0.3193], ["O", 0.6034, 0.6318, 0.6366], ["O", 0.7878, 0.0452, 0.4798], ["O", 0.5229, 0.7823, 0.7381], ["Mg", 0.2506, 0.1943, 0.6223], ["O", 0.2727, 0.147, 0.2314], ["O", 0.4092, 0.2859, 0.3339], ["Mg", 0.1973, 0.211, 0.3694], ["O", 0.6554, 0.823, 0.5258], ["O", 0.1663, 0.5309, 0.2453], ["O", 0.5467, 0.4324, 0.8488], ["Mg", 0.2705, 0.4698, 0.5748], ["O", 0.1217, 0.5678, 0.8292], ["Mg", 0.5827, 0.7796, 0.5983], ["Mg", 0.8206, 0.3333, 0.7298], ["B", 0.2412, 0.4865, 0.2252], ["Mg", 0.2522, 0.9414, 0.3757], ["H", 0.5905, 0.5414, 0.2324], ["H", 0.9387, 0.4243, 0.2336], ["H", 0.17, 0.8205, 0.2427], ["H", 0.5183, 0.111, 0.2017], ["H", 0.509, 0.3828, 0.8811], ["H", 0.2628, 0.4205, 0.9114], ["H", 0.5732, 0.8426, 0.9001], ["H", 0.8169, 0.8131, 0.8319]]}, "definitions": "The barrier for holes is the channel's valence edge less the insulator's, and that for electrons is the insulator's conduction edge less the channel's. By our own rule, the glass's valence edge passes over one filled level for every 20 anions, which in oxides usually puts it 0.2 to 0.7 eV under the highest, and with nitrogen can put it further. Its conduction edge passes over up to as many empty levels that are spread over fewer than ten atoms.", "run_times": ["r²SCAN and HSE06 on the channel in our DFT code, 2 runs (3 to 12 atoms): 22 to 28 s each on 16 vCPUs (AMD EPYC, Intel Xeon).", "melt, quench and vibrations of the glass with PET-MAD, 6 runs (129 atoms): 2,353 to 2,825 s each on 4 vCPUs (AMD EPYC).", "r²SCAN relaxation of the glass in our DFT code, 6 runs (129 atoms): 136 to 597 s each on 16 vCPUs (AMD EPYC, Intel Xeon).", "levels of the glass in our DFT code, once with HSE06 and twice with dielectric-dependent PBE0, 6 runs (129 atoms): 251 to 660 s each on 16 vCPUs (Intel Xeon).", "melt and quench of the film with PET-MAD, 16 runs (156 atoms): 1,926 to 3,214 s each on 4 vCPUs (AMD EPYC).", "relaxation of the sheet on the film with PET-MAD and D3, 16 runs (192 atoms): 480 to 947 s each on 4 vCPUs (AMD EPYC, Intel Xeon).", "r²SCAN+rVV10 relaxation of the stack in our DFT code, 16 runs (192 atoms): 54 to 220 s each on 16 vCPUs (AMD EPYC, Intel Xeon)."]}